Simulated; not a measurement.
{"formula": "Hf4CuSi", "space_group": "P4/mcc", "property": "Bader charges", "method": {"name": "r²SCAN, with Bader's analysis of the density", "program": "our DFT code", "known_error": "In our tests on over 100 crystals, our DFT code's and VASP's mean charges of an element differed by 0.01 e in the median, and by about 0.3 e at most, in perchlorates, where our DFT code's match a calculation with all the electrons."}, "notes": ["A Bader charge is not an oxidation state: in a salt it's usually smaller, and in an alloy it also counts how the atoms share the space.", "Our own script averages the atoms' charges, and gives any maximum of the density on a bond between two like atoms of a non-metal or metalloid to those atoms.", "Electrons between the atoms, as in an electride, count as an atom's unless the density has a maximum there.", "The values leave out spin–orbit coupling."], "structure": {"cell": {"a": 6.554, "c": 5.175}, "sites": [["Hf", "8m", 0.1564, 0.3435, 0], ["Cu", "2a", 0, 0, 0.25], ["Si", "2c", 0.5, 0.5, 0.25]], "relaxed_in": "r²SCAN", "starting_structure": "a calculated one from the Alexandria database"}, "values": {"mean_charges_e": {"Hf": 0.78, "Cu": -1.42, "Si": -1.69}, "mean_basin_volumes_Å3": {"Hf": 18.1, "Cu": 18.4, "Si": 20.6}}, "ground_state": {"method": "r²SCAN", "program": "our DFT code", "energy_above_hull_meV_per_atom": 56, "magnetic_order": "none"}, "run_times": {"this_property": ["Our DFT code, r²SCAN single point with Bader charges (12 atoms, 384 k-points): 75 s on 4 vCPUs (Intel Xeon)."]}}